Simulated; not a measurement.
{"formula": "Sr2YAg5S6", "space_group": "C2/m", "property": "point defect", "of": {"defect": "S vacancy", "site": ["S", "4i", 0.1579, 0, 0.1135]}, "method": {"name": "r²SCAN supercell at one k-point, searched from several starting structures in PBEsol, corrected for its size, and set against HSE06's band edges", "program": "VASP 6.6.1, with our DFT code for the band edges and the permittivity, and pydefect 0.10.1 for the correction", "known_error": "Seven anion vacancies' levels were 0.6 eV from measured ones on average; formation energies were 0.5 eV off for Schottky and Frenkel pairs, nearly all in halides, and a like calculation of neutral oxygen vacancies was 0.8 eV off."}, "notes": ["The remaining notes are on the crystal's structure and ground state.", "r²SCAN puts Cu's and Ag's filled d levels too high, so such a compound's gap is typically 0.6 to 1.1 eV too narrow, and can close."], "caution": "Some of these results are doubtful; see the notes after them.", "structure": {"cell": {"a": 13.724, "b": 4.048, "c": 11.226, "beta": 96.6}, "sites": [["Ag", "2a", 0, 0, 0], ["Ag", "4i", 0.0122, 0, 0.2509], ["Ag", "4i", 0.3479, 0, 0.0415], ["Sr", "4i", 0.2568, 0, 0.6953], ["Y", "2d", 0, 0.5, 0.5], ["S", "4i", 0.1289, 0, 0.4504], ["S", "4i", 0.1579, 0, 0.1135], ["S", "4i", 0.3998, 0, 0.271]], "relaxed_in": "r²SCAN", "starting_structure": "a calculated one, made by putting other elements into a structure from the Materials Project or the Crystallography Open Database and relaxing it with the learned potential PET-OMat"}, "values": {"host_band_gap_eV": 2.29, "stable_charges": [2, 0, -1], "transition_levels": [{"charges": "+2/0", "above_valence_band_eV": 0.53, "below_conduction_band_eV": 1.76}, {"charges": "0/-1", "above_valence_band_eV": 2.28, "below_conduction_band_eV": 0.01}], "formation_energy_with_fermi_level_at_valence_band_top_eV": {"+2": 0.44, "+1": 1.14, "0": 1.5, "-1": 3.78, "-2": 6.2}, "formation_energy_with_fermi_level_in_mid_gap_eV": 1.5, "growth_for_these_energies": {"favours_the_defect": "most", "chemical_potentials_from_elements_at_0_K_eV": {"S": -0.4}, "in_equilibrium_with": ["elemental Ag", "solid SrS from the Materials Project", "solid SrY₂S₄ from the Materials Project"]}, "opposite_growth": {"chemical_potentials_from_elements_at_0_K_eV": {"S": -0.03}, "in_equilibrium_with": ["solid SrS from the Materials Project", "solid SrY₂S₄ from the Materials Project", "solid AgS₂ (structure by analogy)"], "adds_to_formation_energy_eV": 0.37}, "unpaired_electrons": {"+2": 0, "0": 0, "-1": 1}, "capture_of_a_carrier": {"charge_before": 2, "captures": "electron", "zero_phonon_line_eV": 1.59, "relaxation_energy_eV": 1.33, "mean_phonon_energy_meV": null, "huang_rhys_factor": null, "classical_barrier_to_nonradiative_capture_eV": null, "emission_peak_if_radiative_eV": null, "emission_width_at_300_K_eV": null}}, "ground_state": {"method": "r²SCAN", "program": "our DFT code", "energy_above_hull_meV_per_atom": 0, "magnetic_order": "none"}, "notes_on_the_results": {"notes": ["Charges from +2 to −2 were calculated, in a supercell of 70 atoms whose images lie 11.2 Å apart. There, at one mean-value k-point, away from Γ, VASP relaxed 15 defect structures with PBEsol, and then, with r²SCAN, the best at each charge that the defect held. A relaxation stops, often at its first step in the second functional, once it is predicted to gain under 4 meV more in the first or 8 meV in the second, and that gain is counted. One that runs out of steps may have up to 50 meV left. The size correction (after Kumagai and Oba) uses a static permittivity of 13.9 to 15.1 by axis. Of three sites it is on the one that is lowest at a charge of +2, by 0.04 and 0.91 eV in PBEsol. Its other charges were started only there, and on another site its levels may differ.", "Aligned by the mean electrostatic potential, HSE06's valence-band top lies 0.48 eV below r²SCAN's, and its conduction-band bottom 0.14 eV above r²SCAN's, whose gap is 1.67 eV with the supercell's settings. Unless it is said below, a deep level stays put while those edges move, so its depth changes by that edge's shift.", "The level (+2/0) takes more than one electron at once (negative U), and there the charge +1 lies 0.17 eV higher.", "At a charge of +2, one Ag atom nearby moves 2.1 Å, and then has 3 S at 2.51 to 3.04 Å and 5 Ag at 2.74 to 2.89 Å. At a charge of 0, one Ag atom nearby moves 1.1 Å towards the site, and then has 2 S at 2.57 to 3.13 Å and 4 Ag at 2.70 to 3.00 Å, while 2 other Ag atoms move 0.7 to 1.1 Å towards the site. At a charge of −1, with one unpaired electron and 49% of the atoms' spin on five Ag, one Ag atom nearby moves 1.2 Å towards the site, and then has 1 S at 2.58 Å and 4 Ag at 2.72 to 2.97 Å, while one other Ag atom moves 1.2 Å towards the site.", "At a charge of +2 the defect can capture an electron from the conduction-band bottom, which frees 1.59 eV. The atoms then rearrange, by 26.3 amu^½ Å in mass-weighted distance, and give 1.33 eV to phonons, so the emission peaks at 0.25 eV. Of that relaxation, 0.12 eV is the correction for the cell's size, mostly for the ions' polarisation beyond it. The motion and its forces are only those within the cell. An atom moves by 1.5 Å or more, so that distance is too long if a like site lies nearer. By the forces that set off that motion, the phonons' mean energy is 9 meV, and so the Huang–Rhys factor is 151. That makes the band 0.26 eV wide at half its height in the cold, and 0.62 eV at 300 K. The two states' parabolas cross 0.01 eV up, which is the classical barrier to capture without light. Any error in HSE06's gap passes into these energies. This capture is at the level (+2/+1), 0.71 eV above the valence-band top and 1.59 eV below the conduction-band bottom. That isn't among the levels above, since the state at a charge of +1 misses being stable by 0.17 eV where it comes nearest. In that state, with one unpaired electron and 35% of the atoms' spin on two Ag and one S, its 5 nearest Ag (at first 2.38 to 2.82 Å away) move by up to 0.1 Å outwards and 0.3 Å inwards. One pair of parabolas doesn't describe so long a move, so the phonons' energy, the Huang–Rhys factor and the barrier can't be trusted. By these energies so much of what the capture frees goes to phonons that it would hardly give light, so its peak and width are only for information. In our tests in GaN, this method's emission peaks were 0.15 to 0.9 eV too low.", "At a charge of −2, where it isn't stable, the last carriers may be the band's own, which only so small a cell holds near the defect. The level (0/−1) lies inside r²SCAN's own conduction band, and would leave the gap if it moved with that edge to HSE06's. The level (0/−1) lies so near the conduction-band bottom that the charge −1 may not be stable. Only the nearest neighbours are listed, so longer bonds may be left out."]}, "run_times": {"this_property": ["Our DFT code, r²SCAN single point (14 atoms, 36 k-points): 16 s on 4 vCPUs (Intel Xeon Platinum 8488C).", "Our DFT code, HSE06 single point with band energies (14 atoms, 36 k-points, bands at 2 k-points): 69 s on 16 vCPUs (AMD EPYC).", "Our DFT code, r²SCAN single point with band energies (14 atoms, 96 k-points, bands at 4 k-points): 42 s on 4 vCPUs (Intel Xeon).", "Our DFT code, r²SCAN DFPT Γ-point phonons, permittivity and Born charges with their ground state (14 atoms, 60 k-points, further k-points of its own for the field's response): 82 s on 16 vCPUs (AMD EPYC).", "pydefect, finite-size charge corrections, 18 runs: 2 to 3 s each on 4 vCPUs (AMD EPYC), summing to 44 s.", "Its runs, timed or not, include those on the perfect crystal, and any on an element, but not those behind its hull of competing phases."]}}